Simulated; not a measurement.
{"formula": "Sr2NpHfO6", "space_group": "C2/m", "property": "effective masses", "method": {"name": "r²SCAN without spin–orbit coupling or phonons, as the bare bands' conductivity masses, averaged over each edge's carriers at 300 K", "program": "The DFT code and BoltzTraP2 26.3.1"}, "notes": ["A carrier's mass is the harmonic mean over directions.", "The distance to the next band is the least at one k-point, among the states within 0.1 eV of the edge.", "The moments are held in their order, which a real crystal may have lost at 300 K. Another order, even of nearly the same energy, can halve or double a heavy mass.", "Values are capped at 50 mₑ. A heavier mass is only rough, and the interpolation's noise can make it far too light.", "In reality an actinide's 5f bands are much changed by spin–orbit coupling and by correlation, which are left out, so the figures for any edge that is made of them are only a rough guide.", "The remaining notes are on the crystal's structure and ground state.", "A partly filled 5f shell has several states in r²SCAN, and a calculation can end in one that is up to 0.1 eV per atom above the lowest, with another gap and another ranking of the magnetic orders.", "The ground state's moments on neptunium are the spins alone, without the orbital moments that spin–orbit coupling brings. The real moments on neptunium, and their order, may be quite different, or they may vanish.", "r²SCAN puts the filled 5f levels of neptunium too high and the empty ones too low, so the real gap may be much wider than r²SCAN's, as it was by 1.5 to 2 eV in our tests of three dioxides.", "With spin–orbit coupling a gap in r²SCAN is usually too narrow, so it needn't be nearer the real one than the gap without.", "r²SCAN can choose the wrong magnetic order, or give one to a crystal that really has none."], "caution": "Some of these results are doubtful; see the notes after them.", "values": {"electron_mass_mₑ": "over 50", "electron_masses_by_direction_mₑ": {"along b": "over 50", "at 18° from c": "over 50", "at 18° from the normal to the bc plane": "over 50"}, "electron_density_of_states_mass_mₑ": 33, "effective_density_of_conduction_states_at_300_K_per_cm3": 4.9e+21, "distance_to_the_next_conduction_band_of_its_spin_eV": 0.17, "hole_mass_mₑ": 20, "hole_masses_by_direction_mₑ": {"along b": 11, "at 19° from the normal to the ab plane": 17, "at 19° from a": "over 50"}, "hole_density_of_states_mass_mₑ": 20, "effective_density_of_valence_states_at_300_K_per_cm3": 2.2e+21, "distance_to_the_next_valence_band_of_its_spin_eV": 0.0}, "structure": {"cell": {"a": 10.208, "b": 5.951, "c": 5.966, "beta": 125.06}, "sites": [["Sr", "4i", 0.2483, 0, 0.7317], ["Np", "2a", 0, 0, 0], ["Hf", "2d", 0, 0.5, 0.5], ["O", "4i", 0.2596, 0, 0.1614], ["O", "8j", 0.0556, 0.2565, 0.3156]], "relaxed_in": "r²SCAN", "starting_structure": "a calculated one from the Open Quantum Materials Database"}, "ground_state": {"method": "r²SCAN", "program": "dft", "energy_above_hull_meV_per_atom": 27, "magnetic_order": "antiferromagnetic"}, "notes_on_the_results": {"notes": ["Electrons: 600 mₑ along b, 1300 at 18° from c and 3600 at 18° from the normal to the bc plane, with a harmonic mean of 1100. Their density-of-states mass, with all bands and valleys, is 33.4 mₑ. At the edge's own wavevector, the next band of its spin lies 0.17 eV higher. Among the states within 0.1 eV of the edge, that vertical distance is no smaller.", "Holes: 10.8 mₑ along b, 17.0 at 19° from the normal to the ab plane and 1100 at 19° from a, with a harmonic mean of 19.7. Their density-of-states mass, with all bands and valleys, is 19.7 mₑ. At the edge's own wavevector, the next band of its spin lies 0.07 eV lower. Among the states within 0.1 eV of the edge, that vertical distance falls to zero.", "The gap of these bands, 1.78 eV, is well under HSE06's, 3.77, so their edges may be other states than the real ones, or have other shapes.", "The magnetic cell is twice as large as the crystal's primitive cell. That folds the bands, so the next band can be the same one, brought from another wavevector."], "on_the_method": {"known_error": "We have no test on magnets or on bands as narrow as its electrons' and holes', whose masses depend strongly on the functional, and whose real carriers often hop as small polarons."}}, "run_times": {"this_property": ["r²SCAN single point with band energies, 5 runs (20 atoms, 160 k-points, spin-polarised): from 88 s (bands at 1 k-point) to 4.9 min (bands at 320 k-points) on 16 vCPUs (Intel Xeon), summing to 17 min.", "BoltzTraP2, band interpolation and Boltzmann transport (20 atoms, 16 bands, 211 irreducible k-points): 10 s on 4 vCPUs (Intel Xeon).", "Together these used 4.6 vCPU-hours."]}}